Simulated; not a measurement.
{"formula": "CeMnAsO", "space_group": "P4/nmm", "property": "effective masses", "method": {"name": "r²SCAN without spin–orbit coupling or phonons, as the bare bands' conductivity masses, averaged over each edge's carriers at 300 K", "program": "The DFT code and BoltzTraP2 26.3.1"}, "notes": ["A carrier's mass is the harmonic mean over directions.", "The distance to the next band is the least at one k-point, among the states within 0.1 eV of the edge.", "The masses are averaged over magnetic domains.", "The moments are held in their order, which a real crystal may have lost at 300 K. Another order, even of nearly the same energy, can halve or double a heavy mass.", "Values are capped at 50 mₑ. A heavier mass is only rough, and the interpolation's noise can make it far too light.", "The remaining notes are on the crystal's structure and ground state.", "r²SCAN leaves the 4f electron of trivalent Ce at the Fermi level, which can make an insulator a metal. A partly filled 4f shell has several states in r²SCAN, and a calculation can end in one that is up to 0.1 eV per atom above the lowest.", "Beside the open 4f shell of trivalent Ce, Eu or Yb, the gap in r²SCAN usually opens at the 4f levels, and was 4 to 8 times too narrow in our tests on five oxides.", "r²SCAN can choose the wrong magnetic order, or give one to a crystal that really has none."], "caution": "Some of these results are doubtful; see the notes after them.", "values": {"electron_mass_mₑ": 4.0, "electron_masses_by_direction_mₑ": {"in the ab plane": 3.0, "along c": 11}, "electron_density_of_states_mass_mₑ": 6.9, "effective_density_of_conduction_states_at_300_K_per_cm3": 4.6e+20, "conduction_bottom_at": "M", "distance_to_the_next_conduction_band_of_its_spin_eV": 0.0, "hole_mass_mₑ": 9.9, "hole_masses_by_direction_mₑ": {"in the ab plane": 6.7, "along c": "over 50"}, "hole_density_of_states_mass_mₑ": 9.0, "effective_density_of_valence_states_at_300_K_per_cm3": 6.7e+20, "valence_top_at": "Γ", "distance_to_the_next_valence_band_of_its_spin_eV": 0.75}, "structure": {"origin_choice": 2, "cell": {"a": 4.082, "c": 8.903}, "sites": [["Ce", "2c", 0.25, 0.25, 0.3672], ["Mn", "2a", 0.75, 0.25, 0], ["As", "2c", 0.25, 0.25, 0.8307], ["O", "2b", 0.75, 0.25, 0.5]], "relaxed_in": "r²SCAN", "starting_structure": "a calculated one from the Materials Project"}, "ground_state": {"method": "r²SCAN", "program": "dft", "energy_above_hull_meV_per_atom": 0, "magnetic_order": "antiferromagnetic"}, "notes_on_the_results": {"notes": ["Holes, whose edge lies at Γ: 6.66 mₑ in the ab plane and 270 along c, with a harmonic mean of 9.86. Their density-of-states mass, with all bands and valleys, is 8.96 mₑ. At the edge's own wavevector, the next band of its spin lies 0.77 eV lower. Among the states within 0.1 eV of the edge, that vertical distance falls to about 0.75 eV.", "The gap of these bands, 0.19 eV, is well under HSE06's, 1.67, but HSE06 can overstate the gaps of such compounds, so either may be the nearer.", "The real crystal may be a metal, without these band edges.", "The conduction band may be cerium's 4f, which r²SCAN misplaces.", "The remaining notes are on the crystal's structure and ground state.", "In its magnetic order, a distortion shifts atoms by up to 0.02 Å, which is averaged out in the structure that is given."], "on_the_method": {"known_error": "We have no test on magnets or on bands as narrow as its electrons' and holes', whose masses depend strongly on the functional, and whose real carriers often hop as small polarons."}}, "run_times": {"this_property": ["r²SCAN single point with band energies, 5 runs (8 atoms, 252 k-points, spin-polarised): from 54 s (bands at 66 k-points) to 1.8 min (bands at 320 k-points) on 16 vCPUs (AMD EPYC), summing to 6.5 min.", "BoltzTraP2, band interpolation and Boltzmann transport (8 atoms, 6 bands, 304 irreducible k-points): 6 s on 4 vCPUs (Intel Xeon).", "Together these used 1.7 vCPU-hours."]}}